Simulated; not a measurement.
{"step": "Al(C2H5)* + H* → Al* + C2H6*", "face": "Ni₂Al₃(10-11)", "about": "Part of a network of reactions for the thermal atomic layer deposition of Ni2Al3 on itself. The slab was cut from the crystal at rev-vdW-DF2's lattice (a = 4.023, c = 4.895 Å), and is 8.5 Å thick, with its lowest 56% of atoms held and Al outermost. In rev-vdW-DF2 it had the lowest surface energy of 27 endings of 9 low-index faces that aren't polar, each in its smallest cell, at chemical potentials midway between those of the film's equilibria with its two neighbouring solids. In rev-vdW-DF2's tests of this slab with Cl, CO and an adatom, a finer k-mesh than the energies' moved an energy of adsorption by up to 0.01 eV (0.9%), a wider cell (where the site was the same) by 0.01 eV (0.9%), and more held layers by 0.04 eV (2.9%), where the percentages are of those energies' mean size.", "method": "Plane-wave PAW DFT in our DFT code. rev-vdW-DF2 made the structures and vibrations, from starts that learned potentials proposed, and r²SCAN+rVV10, optB88-vdW and RPBE are single points on those structures. optB88-vdW is close kin to rev-vdW-DF2, so their agreement shows little, and RPBE has no dispersion, so it binds large fragments too weakly. A star marks what is adsorbed. Each fragment is alone in its cell on a clean face, where a film that grows is crowded and rough. Energies are electronic, with no zero-point energy unless they say so. The slab is Al60Ni30, with its lowest 50 atoms held, in a cell of 1.21 nm² by 27.5 Å, with a dipole correction. Its k-mesh is 2×2 shifted for structures and 3×3 for energies, which are extrapolated from a Gaussian smearing of 0.2 eV. Each energy had a search for lower electronic states. rev-vdW-DF2's also tested for a magnet, and the other methods have spin only where it found one. Wavenumbers are with the slab held still, so by the reduced mass the stretch of a bond to one of its atoms is too low, by up to about half where that atom is much the lighter. Reactants and products are each at their lowest found, and apart, from runs that aren't among those timed here. Atoms count as bonded within 1.22 times the sum of their covalent radii plus 0.1 Å, and hollows of different stacking aren't told apart.", "search": "The learned potential PET-MAD began 18 scans and 40 guesses with the bonds half made, and refined the lowest, which it also tried at 24 other places. Another learned potential climbed from 32 copies of the lowest tops. DFT tried 4 of the lowest paths, and a lower one may exist. Moves between sites and conformers are taken to be faster than the step. One calculator jumped between all these structures, which is the likely cause of any warning on its trajectory's energy.", "known_errors": ["Against 15 barriers of small molecules on Ru, Rh, Ir and NiAl, derived from measurements (three are those of functionals that match molecular beams, one of them RPBE), the mean absolute error was 0.41 eV (46% of the mean size) in rev-vdW-DF2, 0.50 (55%) in r²SCAN+rVV10, 0.35 (39%) in optB88-vdW and 0.16 (18%) in RPBE. On average rev-vdW-DF2 put the 7 from the gas 0.56 eV (77%) too low, the 5 splittings on the surface 0.29 eV (31%) too low and the 3 recombinations 0.28 eV (22%) too high. In rev-vdW-DF2, 29 differences between them of over 0.2 eV (0.87 on average) were 58% off, and 86% had the right sign. So rev-vdW-DF2 missed our pass mark (0.2 eV and 25%, with differences under 50% off and 85% right in sign). RPBE met it. Trends between faces are barely tested. No measured case had a halogen, a precursor or a large ligand, or was on Mo or a silicide.", "In all 26 whole reactions that were checked against tabulated enthalpies (of metal halides, carbonyls and RuO₄), all four methods put the way from the gaseous precursor to the film too far uphill, by a mean 1.6 to 1.9 eV a molecule (47% to 57% of the mean size). Their spread doesn't show this error, and how it's shared among the steps is unknown.", "A random 162 steps were searched again on PET-MAD alone, about three times as hard and from another seed. In rev-vdW-DF2 its top was over 0.1 eV lower (about 14% of a typical barrier) in 24, and that much higher in 11. Only 10 of the lower ones were converged saddles that lead to the products, and those were at most 0.5 eV lower.", "As a test of the program alone, VASP made r²SCAN+rVV10 single points on the same structures for 1099 steps of smaller fragments without spin. Its barriers differed from our DFT code's by a mean 0.004 eV (0.6% of their mean size), and by at most 0.03."], "outcome": "The top is a saddle that was converged on DFT's forces, with a negative curvature along its mode. DFT relaxations from its two sides gave the structures before and after it. Those could stop at 0.05 eV/Å, so either may be a shelf and no true minimum.", "top_above_the_reactants_eV": {"rev-vdW-DF2": 1.67, "r²SCAN+rVV10": 1.78, "optB88-vdW": 1.79, "RPBE": 1.73, "range": "0.12 eV, 7% of their mean size (0.12 eV without RPBE)"}, "reaction_energy_eV": {"rev-vdW-DF2": 0.15, "r²SCAN+rVV10": 0.24, "optB88-vdW": 0.2, "RPBE": 0.12, "range": "0.12 eV, 68% of their mean size (0.09 eV without RPBE)", "signs": "agree"}, "rates": {"about": "By transition-state theory, at kT/h over the highest in free energy of the top and the two sides, with no tunnelling, diffusion or count of equivalent paths. Where two fragments meet, a constant is per site, and is to be multiplied by both coverages. The adsorbate's atoms vibrate harmonically on a rigid slab, with imaginary modes and those under 50 cm⁻¹ raised to that, which understates the entropy of what is loosely bound.", "°C": [200, 300, 400], "forward": {"rev-vdW-DF2_zero_point_change_to_the_top_eV": -0.04, "rev-vdW-DF2_prefactor_over_the_top_at_300_°C_per_s": "8.2e+12", "log10_rate_constant_per_s": {"rev-vdW-DF2": [-4.5, -1.5, 0.7], "r²SCAN+rVV10": [-5.6, -2.4, -0.1], "optB88-vdW": [-5.8, -2.5, -0.2], "RPBE": [-5.1, -1.9, 0.3], "range": [1.3, 1.0, 0.9], "range_without_RPBE": [1.3, 1.0, 0.9]}}, "backward": {"rev-vdW-DF2_zero_point_change_to_the_top_eV": -0.16, "rev-vdW-DF2_prefactor_over_the_top_at_300_°C_per_s": "2.7e+11", "log10_rate_constant_per_s": {"rev-vdW-DF2": [-3.2, -0.6, 1.2], "r²SCAN+rVV10": [-3.3, -0.7, 1.1], "optB88-vdW": [-3.8, -1.2, 0.7], "RPBE": [-4.0, -1.3, 0.6], "range": [0.8, 0.7, 0.6], "range_without_RPBE": [0.6, 0.6, 0.5]}}}, "in_rev-vdW-DF2": {"apart": {"Al(C2H5)*": "Al to 4 Al", "H*": "H to 1 Al", "Al*": "Al to 4 Al", "C2H6*": "no bond to the slab"}, "along_the_path": {"before": {"eV_against_the_top_on_the_structures_mesh": -1.42, "parting_Al1–C2_Å": 1.99, "forming_C2–H9_Å": 2.87, "bonded": "Al to 4 Al; H to 1 Al"}, "top": {"eV_against_the_top_on_the_structures_mesh": 0.0, "parting_Al1–C2_Å": 2.25, "forming_C2–H9_Å": 1.53, "bonded": "Al to 4 Al"}, "after": {"eV_against_the_top_on_the_structures_mesh": -1.54, "parting_Al1–C2_Å": 4.34, "forming_C2–H9_Å": 1.1, "bonded": "Al to 4 Al"}}, "at_the_top": {"bonds_to_the_slab_Å": {"Al1–Al(s)": [2.65, 2.65, 2.69, 2.75]}, "own_bonds_Å": {"Al1–C2": 2.25, "C2–H3": 1.1, "C2–H4": 1.11, "C2–C5": 1.52, "C5–H6": 1.1, "C5–H7": 1.1, "C5–H8": 1.1, "Al1–H9": 1.72}, "bader_charge_e": -0.32, "bader_charges_e": {"Al1": 0.52, "C2": -0.38, "H3": 0.02, "H4": 0.01, "C5": 0.04, "H6": -0.01, "H7": 0.0, "H8": -0.0, "H9": -0.5}, "work_function_eV": {"clean": 3.87, "with_it": 3.66}, "largest_move_of_a_slab_atom_Å": 0.27, "wavenumbers_cm-1": "1351i 29 48 92 133 164 190 214 246 389 633 687 878 952 1012 1105 1194 1361 1385 1431 1436 1554 2896 2918 2974 2980 2999", "structure_Å": "Al1 0.00 0.00 1.92; C2 0.81 1.23 3.61; H3 0.36 2.23 3.75; H4 0.26 0.54 4.28; C5 2.30 1.20 3.86; H6 2.84 1.86 3.16; H7 2.55 1.53 4.89; H8 2.71 0.18 3.73; H9 0.84 1.49 2.10; Al(s) 0.99 1.67 0.05; Al(s) -1.07 -1.78 0.11; Al(s) 1.72 -0.99 0.16; Al(s) -1.70 1.04 0.16"}}, "run_times": ["a search for a fragment's poses with the learned potential PET-MAD (98 atoms): 545 s on 16 vCPUs (AMD EPYC).", "a search for a step's saddles with the learned potential PET-MAD (99 atoms): 1,716 s on 16 vCPUs (Intel Xeon).", "rev-vdW-DF2 search for a saddle and its ends in our DFT code, with the learned potential PET-MAD choosing the steps, 2 runs (99 atoms): 555 to 864 s each on 16 vCPUs (AMD EPYC).", "rev-vdW-DF2 relaxation of a slab in our DFT code (90 atoms): 31 s on 16 vCPUs (AMD EPYC).", "rev-vdW-DF2 single point on a slab in our DFT code, with a search for lower electronic states, 3 runs (90 to 99 atoms): 22 to 587 s each on 16 vCPUs (AMD EPYC, Intel Xeon).", "r²SCAN+rVV10 single point on a slab in our DFT code, with a search for lower electronic states, 2 runs (90 to 99 atoms): 209 to 489 s each on 16 vCPUs (Intel Xeon).", "optB88-vdW single point on a slab in our DFT code, with a search for lower electronic states, 2 runs (90 to 99 atoms): 44 to 123 s each on 16 vCPUs (AMD EPYC, Intel Xeon).", "RPBE single point on a slab in our DFT code, with a search for lower electronic states, 2 runs (90 to 99 atoms): 47 to 205 s each on 16 vCPUs (Intel Xeon).", "searches for saddles and their ends with a learned potential, and not DFT (99 atoms): 28 s on one shared H100.", "rev-vdW-DF2 force constants of an adsorbate by finite differences in our DFT code, 2 runs (99 atoms): 714 to 1,029 s each on 16 vCPUs (Intel Xeon)."]}